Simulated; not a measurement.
{"formula": "Y2ZnTiO6", "space_group": "P2_1/c", "property": "band gap under pressure", "method": {"name": "r²SCAN, from cells of slightly less and more volume with the shape and atoms relaxed, at 0 K", "program": "dft", "known_error": "In our tests of r²SCAN on nine mostly stiff crystals without moments, the gap's dE/d ln V was on average 1.0 eV from the measured one and its dE/dP 7 meV per GPa, though a soft crystal's error per GPa can be many times that."}, "notes": ["The remaining notes are on the crystal's structure and ground state.", "In a wide-gap oxide of Ti, V, Nb, Ta, Mo or W, the gap in r²SCAN is typically 0 to 15% below the measured edge of absorption, by our tests."], "caution": "Some of these results are doubtful; see the notes after them.", "structure": {"cell": {"a": 5.293, "b": 5.632, "c": 9.241, "beta": 124.3}, "sites": [["Y", "4e", 0.2281, 0.0705, 0.7477], ["Zn", "2a", 0, 0, 0], ["Ti", "2d", 0.5, 0, 0.5], ["O", "4e", 0.1444, 0.1843, 0.4441], ["O", "4e", 0.256, 0.7053, 0.4364], ["O", "4e", 0.3753, 0.0446, 0.258]], "relaxed_in": "r²SCAN", "starting_structure": "a calculated one from the Open Quantum Materials Database"}, "values": {"gap_slope_with_pressure_meV_per_GPa": null, "gap_slope_with_log_volume_eV": null, "least_direct_gap_slope_with_log_volume_eV": null, "hydrostatic_bulk_modulus_GPa": 184}, "ground_state": {"method": "r²SCAN", "program": "dft", "energy_above_hull_meV_per_atom": 24, "band_gap_eV": 3.49, "magnetic_order": "none"}, "notes_on_the_results": {"notes": ["With 2% less and more volume (steps of 0.02 in ln V), and the shape and atoms relaxed, the pressure changes by +3.85 and −3.50 GPa, which is a bulk modulus of 184 GPa. Each 1% of volume changes a by 0.33%, b by 0.23% and c by 0.41%, and the angles too.", "The r²SCAN gap changes by −7 meV when squeezed and by −7 meV when stretched. Those make no single slope. The squeezed side alone gives a dE/d ln V of 0.37 eV and the stretched side −0.34, and neither counts as a result.", "The least direct gap changes by −13 meV when squeezed and by −1 meV when stretched. Those make no single slope. The squeezed side alone gives a dE/d ln V of 0.64 eV and the stretched side −0.06, and neither counts as a result."]}, "run_times": {"this_property": ["r²SCAN relaxation in a fixed cell, 9 runs (20 atoms, 180 k-points): from 12 s (1 step) to 25 s (4 steps) on 16 vCPUs (AMD EPYC), summing to 2.6 min.", "r²SCAN single point with band energies, 3 runs (20 atoms, bands at 70 k-points): from 10 s (48 k-points) to 11 s (36 k-points) on 16 vCPUs (AMD EPYC), summing to 31 s.", "Together these used 50 vCPU-minutes."]}}